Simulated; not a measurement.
{"title": "The residual resistivity of TiSi2 (C54) with Ru on sites of Ti, 2.9 for each 100 of all its sites, which is 9% of its Ti sites", "composition, at.%": {"Ti": 30.5, "Si": 66.7, "Ru": 2.9}, "the perfect crystal": "TiSi2 (C54), Fddd (70)", "series": ["The residual resistivity of TiSi2 (C54) with Ru on sites of Ti", "The residual resistivity of TiSi2 (C54) with defects, about 3 for each 100 of all the crystal's sites", "The residual resistivity of silicides with Ru on sites of the other element, about 3 for each 100 of all the crystal's sites"], "method": "The Kubo–Greenwood formula, summed by our own script on the levels and velocities of plane-wave PAW DFT in VASP 6.6.1, in r²SCAN, PBEsol and LDA, all on structures that PBEsol relaxed at 400 eV on 2×2×2 k-points. Each method has one self-consistent run on each cell, on 8 other inequivalent k-points, at 400 eV, with a Gaussian smearing of 0.1 eV and the PBE PAW datasets Si, Ti_pv and Ru. The runs have no spin, and no moments were tried. A periodic cell conducts perfectly by itself, so each one's conductivity, as a mean over directions, was summed with an added scattering rate η of 0.1 to 0.5 eV (a Lorentzian's half width), and fitted to 1/(ρ + aη) + cη. The result is the cells' mean ρ, and the extrapolation is our own. The atoms are at rest, so it leaves out phonons, as well as grain boundaries, surfaces, spin–orbit coupling and localisation beyond the cell.", "structures found by": "Three supercells of different shapes each had 70 Ti and 140 Si sites. In each, 6 random Ti atoms were replaced by Ru. Each cell was shaken and relaxed on the learned potential PET-MAD, and PBEsol then relaxed its atoms and its cell. The disorder is frozen in, and wasn't annealed. We didn't calculate whether the crystal would hold so much, or would hold it in this form, so a real film may instead have other defects, clusters or a second phase.", "our tests": "We compared about 680 of our results with about 3 defects for each 100 sites, in PBEsol, with the dilute limit by another method and program, which they needn't match exactly. In hosts with ample carriers, about 530 defects with no spin gave a median of 0.99 times that limit, with four fifths between 0.78 and 1.22 times, and all between 0.3 and 2.5. Another 70 weak scatterers, whose limit is under 5 µΩ·cm, gave 0.8 to 2.3 times, and 34 that were run with spin 0.2 to 1.9. In semimetals and other hosts with few carriers, 46 gave 0.1 to 3.3 times. That leaves out the cases that we call unresolved and ten whose guests lay in another place, and no larger amount was compared. The functionals share these errors, so their spread is no bound on them.", "lab check": "This method narrowly passed its lab check on crystals. r²SCAN (or PBEsol, for three with moments) was off by a factor of 1.32 on average, where our limit for passing is 1.35, against the measured residual resistivities of 21 crystals with 2 to 26% of vacancies or solutes. It gave 0.6 to 1.3 times the measured value, but 3.5 times for one nitride whose perfect crystal is unstable. It put in the right order all ten pairs that differ only in amount, and whose measured values differ by over 20%. None had interstitials or exchanged atoms, and none was of NiAl, TiN, Ru, Mo, Rh or Ir.", "results": {"r²SCAN": {"the residual resistivity, in µΩ·cm": 94.7, "the same from each cell alone, µΩ·cm": [103, 96.7, 84.6], "the same from η of 0.2 to 0.6 eV, µΩ·cm": 102, "the same for the perfect crystal, which should give zero, µΩ·cm": 1.1, "states at the Fermi level, per eV and atom": 0.3, "the perfect crystal's states there": 0.36}, "PBEsol": {"the residual resistivity, in µΩ·cm": 93.9, "the same from each cell alone, µΩ·cm": [101, 96.5, 84.5], "the same from η of 0.2 to 0.6 eV, µΩ·cm": 101, "the same for the perfect crystal, which should give zero, µΩ·cm": 1.4, "states at the Fermi level, per eV and atom": 0.32, "the perfect crystal's states there": 0.39}, "LDA": {"the residual resistivity, in µΩ·cm": 93.5, "the same from each cell alone, µΩ·cm": [100, 96.0, 84.4], "the same from η of 0.2 to 0.6 eV, µΩ·cm": 101, "the same for the perfect crystal, which should give zero, µΩ·cm": 1.4, "states at the Fermi level, per eV and atom": 0.32, "the perfect crystal's states there": 0.4}}, "the methods' range, as % of their mean": 1, "the resistivity over the number of defects for each 100 of all the sites, µΩ·cm": {"r²SCAN": 33, "PBEsol": 33, "LDA": 33}, "each element's rough share of the states at the Fermi level within the atoms' spheres, in r²SCAN, %": {"Ti": 73, "Si": 17, "Ru": 10}, "the relaxed cells, in PBEsol": {"density, g/cm³": 4.4, "the perfect crystal's density, g/cm³": 4.18, "swelling over the perfect crystal with as many sites, % by volume (unsure by 0.5 points or more)": -0.9, "the largest principal strain of any cell against the perfect crystal, at equal volumes, % (unsure by up to 2 points)": 0.3, "rms move of the atoms from their sites, Å": 0.03, "shortest and typical distance from an atom of the first element to the nearest of the second, Å": {"Ru–Ru": [3.19, 4.37], "Ru–Ti": [3.15, 3.16], "Ru–Si": [2.48, 2.5], "Ti–Ti": [3.13, 3.15], "Ti–Si": [2.49, 2.52], "Si–Si": [2.46, 2.5]}}, "the first cell": {"vectors, Å": [[-4.728, -12.225, 4.251], [4.731, 4.074, 12.754], [-11.822, 8.15, 4.249]], "atoms, Å": [["Si", -15.35, -3.34, 10.59], ["Si", -3.54, -8.87, 6.38], ["Si", -14.18, -2.77, 12.74], ["Si", -2.37, -5.38, 8.54], ["Si", -3.54, -3.38, 6.4], ["Si", -3.55, -0.7, 6.35], ["Si", -2.37, -2.76, 8.5], ["Si", -2.36, 2.73, 8.5], ["Si", -1.18, 0.71, 6.37], ["Si", -1.18, 3.35, 6.38], ["Si", 0.0, 1.34, 8.49], ["Si", -4.72, -5.42, 12.76], ["Si", -3.56, -7.48, 10.6], ["Si", -3.58, -4.75, 10.66], ["Si", -2.35, -6.85, 12.71], ["Si", -2.37, -1.33, 12.74], ["Si", -1.19, -3.34, 10.63], ["Si", -1.19, -0.69, 10.61], ["Si", 0.0, -2.76, 12.75], ["Si", 0.02, 2.77, 12.77], ["Si", 1.18, 0.71, 10.63], ["Si", 1.19, 3.36, 10.63], ["Si", 2.36, 1.29, 12.78], ["Si", -2.36, -5.39, 17.0], ["Si", -1.16, -7.44, 14.86], ["Si", -1.18, -4.77, 14.88], ["Si", -4.74, -10.86, 4.22], ["Si", -4.73, -5.38, 4.25], ["Si", 1.19, -3.36, 14.87], ["Si", 1.18, -0.73, 14.88], ["Si", -2.36, -6.81, 4.26], ["Si", -2.38, -1.31, 4.22], ["Si", -1.18, -3.4, 2.16], ["Si", -1.16, -0.67, 2.11], ["Si", -11.84, 5.42, 8.52], ["Si", -4.71, -9.49, 8.49], ["Si", -5.92, 0.75, 6.39], ["Si", -5.91, 3.38, 6.37], ["Si", -4.74, 1.31, 8.52], ["Si", -9.46, -5.42, 12.75], ["Si", -3.54, 4.77, 6.38], ["Si", -8.27, -4.79, 10.62], ["Si", -2.36, 5.4, 8.5], ["Si", -7.08, -1.36, 12.72], ["Si", -5.91, -3.37, 10.63], ["Si", -5.93, -0.7, 10.62], ["Si", -4.73, -2.75, 12.76], ["Si", -4.72, 2.75, 12.76], ["Si", -3.55, 0.7, 10.63], ["Si", -3.54, 3.37, 10.63], ["Si", -2.37, 1.34, 12.75], ["Si", -2.36, 6.81, 12.75], ["Si", -1.17, 4.78, 10.62], ["Si", -5.9, -4.78, 14.88], ["Si", 0.01, 5.39, 12.74], ["Si", -4.73, -1.32, 16.99], ["Si", -3.55, -3.36, 14.88], ["Si", -3.55, -0.71, 14.87], ["Si", -2.36, -2.74, 16.99], ["Si", -7.08, -1.31, 4.27], ["Si", -1.2, 0.7, 14.86], ["Si", -1.19, 3.38, 14.9], ["Si", -4.74, -2.8, 4.25], ["Si", -4.72, 2.76, 4.25], ["Si", -3.54, 0.72, 2.11], ["Si", -8.27, -8.84, 6.37], ["Si", -2.36, 1.32, 4.24], ["Si", -7.09, -5.4, 8.51], ["Si", -5.9, -7.46, 6.36], ["Si", -5.91, -4.82, 6.37], ["Si", -4.71, -6.83, 8.5], ["Si", -4.74, -1.3, 8.48], ["Si", -8.28, 4.8, 6.39], ["Si", -8.28, 7.42, 6.37], ["Si", -7.09, 5.41, 8.51], ["Si", -11.82, -1.33, 12.77], ["Si", -10.62, -3.35, 10.63], ["Si", -10.62, -0.75, 10.64], ["Si", -9.45, -2.8, 12.76], ["Si", -9.47, 2.75, 12.76], ["Si", -8.3, 0.74, 10.67], ["Si", -8.29, 3.36, 10.62], ["Si", -7.08, 1.36, 12.78], ["Si", -7.09, 6.81, 12.75], ["Si", -5.91, 4.77, 10.64], ["Si", -5.91, 7.44, 10.63], ["Si", -4.73, 5.4, 12.75], ["Si", -9.45, -1.33, 17.01], ["Si", -8.28, -3.36, 14.89], ["Si", -8.27, -0.75, 14.84], ["Si", -7.09, -2.76, 16.99], ["Si", -7.08, 2.78, 17.02], ["Si", -5.92, 0.71, 14.88], ["Si", -5.9, 3.37, 14.88], ["Si", -4.73, 1.3, 17.03], ["Si", -9.46, 2.74, 4.25], ["Si", -3.54, 4.79, 14.87], ["Si", -3.54, 7.44, 14.87], ["Si", -7.09, 1.33, 4.25], ["Si", -11.8, -5.4, 8.49], ["Si", -10.64, -7.45, 6.37], ["Si", -10.65, -4.8, 6.37], ["Si", -9.45, -6.82, 8.51], ["Si", -9.45, -1.29, 8.46], ["Si", -8.27, -3.42, 6.37], ["Si", -8.25, -0.65, 6.37], ["Si", -7.09, -2.77, 8.48], ["Si", -7.1, 2.75, 8.51], ["Si", -13.0, 0.71, 10.63], ["Si", -1.18, -4.78, 6.38], ["Si", -11.84, 1.32, 12.73], ["Si", 0.0, -1.33, 8.49], ["Si", -10.65, 4.79, 10.63], ["Si", -10.66, 7.45, 10.62], ["Si", -9.47, 5.42, 12.75], ["Si", 2.38, 2.75, 8.51], ["Si", -8.27, 8.84, 10.64], ["Si", -12.98, -0.72, 14.89], ["Si", -7.09, 9.47, 12.77], ["Si", 0.0, -5.37, 12.74], ["Si", -10.61, 0.72, 14.9], ["Si", -10.61, 3.38, 14.87], ["Si", -9.45, 1.33, 17.01], ["Si", -9.46, 6.83, 17.0], ["Si", -8.27, 4.8, 14.89], ["Si", -8.28, 7.45, 14.88], ["Si", -7.09, 5.4, 17.0], ["Si", -7.13, 10.85, 17.03], ["Si", -5.91, 8.87, 14.88], ["Si", -10.64, -0.75, 19.18], ["Si", -9.46, 5.38, 4.26], ["Si", -14.16, -1.32, 8.5], ["Si", -8.28, 0.72, 19.11], ["Si", -13.02, -0.7, 6.39], ["Si", -11.78, -2.75, 8.52], ["Si", -11.83, 2.75, 8.5], ["Si", -10.65, 0.75, 6.37], ["Si", -10.65, 3.37, 6.38], ["Si", -9.46, 1.31, 8.52], ["Si", -9.46, 6.83, 8.5], ["Ti", -2.34, -8.17, 8.5], ["Ti", -1.17, 2.03, 10.64], ["Ti", -2.39, -0.02, 8.48], ["Ti", -3.52, -6.11, 14.87], ["Ti", 0.03, 4.09, 8.48], ["Ti", -1.18, -2.03, 14.87], ["Ti", -2.35, -4.07, 12.76], ["Ti", 0.0, -0.02, 12.74], ["Ti", -5.88, -10.2, 6.35], ["Ti", 2.39, 4.09, 12.74], ["Ti", -3.54, -6.11, 6.38], ["Ti", -4.71, -8.15, 4.24], ["Ti", -1.21, -2.04, 6.37], ["Ti", -2.4, -4.07, 4.27], ["Ti", 1.2, 2.04, 6.37], ["Ti", -0.01, -0.02, 4.23], ["Ti", -3.54, 6.11, 10.62], ["Ti", -4.73, 4.07, 8.51], ["Ti", -5.93, -2.01, 14.86], ["Ti", -7.09, -4.08, 12.75], ["Ti", -3.54, 2.04, 14.9], ["Ti", -4.75, 0.0, 12.75], ["Ti", -1.17, 6.1, 14.88], ["Ti", -2.34, 4.06, 12.76], ["Ti", -8.27, -6.11, 6.37], ["Ti", -4.72, -4.07, 17.01], ["Ti", -7.09, -4.05, 4.24], ["Ti", -3.56, 2.02, 6.37], ["Ti", -4.73, 0.04, 4.25], ["Ti", -5.89, -6.12, 10.62], ["Ti", -7.08, -8.15, 8.5], ["Ti", -3.56, -2.04, 10.62], ["Ti", -4.72, -4.11, 8.52], ["Ti", -10.63, -2.04, 14.89], ["Ti", -11.82, -4.06, 12.75], ["Ti", -8.28, 2.05, 14.9], ["Ti", -5.91, 6.11, 14.88], ["Ti", -7.1, 4.07, 12.76], ["Ti", -8.27, -2.04, 19.13], ["Ti", -4.73, 8.16, 12.76], ["Ti", -7.1, -0.01, 16.99], ["Ti", -8.28, 2.04, 6.38], ["Ti", -4.71, 4.07, 17.01], ["Ti", -5.92, 6.13, 6.37], ["Ti", -7.1, 4.09, 4.25], ["Ti", -8.29, -2.05, 10.6], ["Ti", -9.45, -4.06, 8.49], ["Ti", -5.94, 2.02, 10.65], ["Ti", -7.13, 0.0, 8.51], ["Ti", 1.17, -2.04, 10.63], ["Ti", -0.01, -4.08, 8.5], ["Ti", -8.26, 10.21, 14.9], ["Ti", -9.46, 8.15, 12.75], ["Ti", -10.62, 2.05, 19.12], ["Ti", -11.79, -0.02, 17.02], ["Ti", -13.01, 2.03, 6.38], ["Ti", -9.45, 4.04, 17.01], ["Ti", -10.65, 6.1, 6.38], ["Ti", -7.11, 8.17, 17.02], ["Ti", -12.97, -2.01, 10.64], ["Ti", -10.65, 2.06, 10.62], ["Ti", -11.81, 0.01, 8.51], ["Ti", -8.28, 6.11, 10.63], ["Ti", -9.47, 4.07, 8.5], ["Ru", -1.11, -6.15, 10.6], ["Ru", -3.57, -2.04, 2.13], ["Ru", -5.93, -2.05, 6.38], ["Ru", -9.52, 0.04, 12.79], ["Ru", -10.68, -2.08, 6.38], ["Ru", -14.1, -4.03, 8.48]]}, "run_times": ["relaxations with the learned potential PET-MAD, and not DFT, 4 runs (210 atoms): 32 to 47 s each on 4 vCPUs (AMD EPYC, Intel Xeon).", "PBEsol relaxation, in VASP, 4 runs (210 atoms): 601 to 2,474 s each on 32 vCPUs (AMD EPYC, Intel Xeon).", "r²SCAN single point with optical matrix elements, in VASP, 6 runs (210 atoms): 2,737 to 4,630 s each on 32 vCPUs (AMD EPYC).", "PBEsol single point with optical matrix elements, in VASP, 6 runs (210 atoms): 1,251 to 2,569 s each on 32 vCPUs (AMD EPYC).", "LDA single point with optical matrix elements, in VASP, 6 runs (210 atoms): 875 to 1,960 s each on 32 vCPUs (AMD EPYC, Intel Xeon)."]}